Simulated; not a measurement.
{"formula": "SrLaPd2In4", "space_group": "Amm2", "property": "relaxed structure and formation energy", "method": {"name": "r²SCAN", "program": "dft", "known_error": "On alloys and other crystals with few anions or none in our tests, it missed measured formation enthalpies by 0.05 eV per atom and volumes by 1.5% on average. Its competing phases and elements may have used any of our builds. Put on one zero, their energies agreed within 0.13 meV per atom in nine of ten, but about one magnetic run in fifty ended in another state."}, "notes": ["A learned potential took the relaxation's first steps, and DFT finished it. No distortion of lower symmetry was looked for, except any that an order of spins or orbitals brings, so the crystal may be unstable against one.", "The hull is built from a list of measured and predicted phases of these elements, in the same method. Most of those were relaxed by a learned potential and then loosely by DFT, which in a few left the potential's cell as it was.", "In our tests the cohesive energies of 22 transition metals missed by 0.4 eV per atom on average, and a compound carries its elements' errors in proportion.", "The states at the Fermi level are averaged over about 0.1 eV.", "A label such as Pd1 counts that element's sites, in the structure's order.", "Our list of phases has no other structure of this formula, so none was compared."], "structure": {"cell": {"a": 7.784, "b": 4.603, "c": 10.806}, "sites": [["Sr", "2a", 0, 0, 0], ["La", "2b", 0.5, 0, 0.134], ["Pd", "2a", 0, 0, 0.2805], ["Pd", "2b", 0.5, 0, 0.8547], ["In", "4c", 0.1973, 0, 0.714], ["In", "4c", 0.3028, 0, 0.4198]], "relaxed_in": "r²SCAN", "before_relaxation": {"source": "a calculated one from the Open Quantum Materials Database", "space_group": "Amm2", "cell": {"a": 7.889, "b": 4.579, "c": 10.706}, "sites": [["Sr", "2a", 0, 0, 0], ["La", "2b", 0.5, 0, 0.1337], ["Pd", "2a", 0, 0, 0.2822], ["Pd", "2b", 0.5, 0, 0.8516], ["In", "4c", 0.1974, 0, 0.7123], ["In", "4c", 0.3029, 0, 0.4216]]}}, "values": {"formation_energy_eV_per_atom": -0.731, "energy_above_hull_meV_per_atom": 10, "cohesive_energy_eV_per_atom": 3.67, "band_gap_eV": 0.0, "states_at_fermi_level_per_eV_per_atom": 0.5, "unenhanced_sommerfeld_coefficient_mJ_per_K2_per_mol_of_atoms": 1.19, "density_g_per_cm3": 7.71, "volume_Å3_per_atom": 24.2, "magnetic_order": "none", "dimensions_of_bonding": 3, "is_polar": true, "nearest_neighbours_Å": {"Pd–In": 2.8, "La–Pd": 3.02, "Sr–Pd": 3.03}, "neighbours": {"Sr": "3 Pd (1 at 3.03 and 2 at 3.30 Å) and 10 In (4 at 3.41, 2 at 3.45 and 4 at 3.61 Å)", "La": "3 Pd (1 at 3.02 and 2 at 3.31 Å) and 10 In (4 at 3.41, 2 at 3.45 and 4 at 3.61 Å)", "Pd1": "6 In (2 at 2.80 and 4 at 2.86 Å) and 3 Sr (1 at 3.03 and 2 at 3.30 Å)", "Pd2": "6 In (2 at 2.80 and 4 at 2.85 Å) and 3 La (1 at 3.02 and 2 at 3.31 Å)", "In1": "3 Pd (1 at 2.80 and 2 at 2.86 Å), 4 In (1 at 3.07, 1 at 3.28 and 2 at 3.30 Å), 2 La at 3.41 Å and 3 Sr (1 at 3.45 and 2 at 3.61 Å)", "In2": "3 Pd (1 at 2.80 and 2 at 2.85 Å), 4 In (1 at 3.07, 1 at 3.28 and 2 at 3.30 Å), 2 Sr at 3.41 Å and 3 La (1 at 3.45 and 2 at 3.61 Å)"}, "lowest_mixture_of_other_formulas": [{"formula": "La2Pd3In4", "space_group": "Pnma", "share_of_atoms": 0.562, "formation_energy_eV_per_atom": -0.801, "structure_is_from": "OQMD"}, {"formula": "SrPdIn2", "space_group": "Cmcm", "share_of_atoms": 0.25, "formation_energy_eV_per_atom": -0.697, "structure_is_from": "the Materials Project"}, {"formula": "SrIn2", "space_group": "P6_3/mmc", "share_of_atoms": 0.188, "formation_energy_eV_per_atom": -0.621, "structure_is_from": "the Materials Project"}], "energy_above_that_mixture_meV_per_atom": 10}, "notes_on_the_results": {"notes": ["The formation energy is relative to fcc Sr (ferromagnetic in r²SCAN, unlike the real metal; the moments lower that metal by about 8 meV per Sr atom), double hcp La, fcc Pd (ferromagnetic in r²SCAN, unlike the real metal; the moments lower that metal by about 10 meV per Pd atom) and tetragonal In.", "The relaxed crystal is itself among the listed phases, one from OQMD.", "No lower state came from starting with parallel spins."]}, "run_times": {"relaxation_and_ground_state": ["The learned potential PET-MAD, first guess at the structure, which DFT may not use (8 atoms): 11 s on 4 vCPUs (Intel Xeon).", "r²SCAN single point, 5 runs (8 atoms): from 14 s (192 k-points, light settings) to 41 s (540 k-points) on 4 vCPUs (AMD EPYC), summing to 2.1 min.", "r²SCAN relaxation, 2 runs (8 atoms): 18 s (240 k-points, 6 steps) and 25 s (540 k-points, 5 steps) on 16 vCPUs (AMD EPYC).", "r²SCAN single point with band energies (8 atoms, 240 k-points, bands at 217 k-points): 18 s on 16 vCPUs (AMD EPYC).", "Together these used 26 vCPU-minutes."]}}